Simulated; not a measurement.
{"formula": "C13H11ClCuN3", "space_group": "Cmc2_1", "property": "electric field gradients and quadrupole couplings", "method": {"name": "r²SCAN+rVV10", "program": "dft", "known_error": "In our tests on 74 crystals, 83 quadrupole couplings of various elements lay typically 10% from the measured ones, and within 25% four times in five, though small ones can be far off."}, "notes": ["The gradients are for atoms at rest. Vzz is the tensor's principal value of largest size. A coupling is the size of eQVzz/h, for the isotope's tabulated quadrupole moment Q (Stone, IAEA, INDC(NDS)-0833, 2021). A site's number counts its element's sites in the structure's order.", "Our tests had no ²H, and no ¹⁴N in a molecule. Where water or a CH₃, NH₃ or NH₄ group turns, a measured coupling is an average, and can be far smaller.", "The remaining notes are on the crystal's structure and ground state.", "r²SCAN binds monovalent Cu in halides too weakly against divalent Cu and the metal, by 0.3 to 0.5 eV for each Cu atom in our tests against measurement. So it makes the real CuCl, CuBr and CuI unstable, and halides with less Cu too stable.", "r²SCAN+rVV10 puts Cu's and Ag's filled d levels too high, so such a compound's gap is typically 0.6 to 1.1 eV too narrow, and can close."], "caution": "Some of these results are doubtful; see the notes after them.", "values": {"sites": {"Cu": {"Vzz_1e21_V_per_m2": -11.5, "asymmetry": 0.37, "Vzz_axis": "towards a neighbouring N", "isotope": "63Cu", "quadrupole_coupling_size_MHz": 61.0, "highest_NQR_line_MHz": 31.2}, "C1": {"Vzz_1e21_V_per_m2": 3.73, "asymmetry": 0.13}, "C2": {"Vzz_1e21_V_per_m2": -2.52, "asymmetry": 0.99}, "C3": {"Vzz_1e21_V_per_m2": 2.07, "asymmetry": 0.28}, "C4": {"Vzz_1e21_V_per_m2": 0.79, "asymmetry": 0.5}, "C5": {"Vzz_1e21_V_per_m2": 3.2, "asymmetry": 0.3}, "C6": {"Vzz_1e21_V_per_m2": 2.29, "asymmetry": 0.49}, "C7": {"Vzz_1e21_V_per_m2": 3.07, "asymmetry": 0.9}, "N1": {"Vzz_1e21_V_per_m2": 4.08, "asymmetry": 0.86, "isotope": "14N", "quadrupole_coupling_size_MHz": 2.01, "highest_NQR_line_MHz": 1.94}, "N2": {"Vzz_1e21_V_per_m2": -8.26, "asymmetry": 0.23, "isotope": "14N", "quadrupole_coupling_size_MHz": 4.08, "highest_NQR_line_MHz": 3.3}, "H1": {"Vzz_1e21_V_per_m2": 2.78, "asymmetry": 0.05, "isotope": "2H", "quadrupole_coupling_size_MHz": 0.192, "highest_NQR_line_MHz": 0.146}, "H2": {"Vzz_1e21_V_per_m2": 3.48, "asymmetry": 0.19, "isotope": "2H", "quadrupole_coupling_size_MHz": 0.241, "highest_NQR_line_MHz": 0.192}, "H3": {"Vzz_1e21_V_per_m2": 3.7, "asymmetry": 0.16, "isotope": "2H", "quadrupole_coupling_size_MHz": 0.255, "highest_NQR_line_MHz": 0.202}, "H4": {"Vzz_1e21_V_per_m2": 2.82, "asymmetry": 0.12, "isotope": "2H", "quadrupole_coupling_size_MHz": 0.195, "highest_NQR_line_MHz": 0.152}, "H5": {"Vzz_1e21_V_per_m2": 2.77, "asymmetry": 0.08, "isotope": "2H", "quadrupole_coupling_size_MHz": 0.191, "highest_NQR_line_MHz": 0.147}, "H6": {"Vzz_1e21_V_per_m2": 2.79, "asymmetry": 0.06, "isotope": "2H", "quadrupole_coupling_size_MHz": 0.193, "highest_NQR_line_MHz": 0.148}, "Cl": {"Vzz_1e21_V_per_m2": 8.7, "asymmetry": 0.3, "isotope": "35Cl", "quadrupole_coupling_size_MHz": 17.2, "highest_NQR_line_MHz": 8.72}}}, "structure": {"cell": {"a": 13.833, "b": 11.519, "c": 7.121}, "sites": [["Cu", "4a", 0, 0.1105, 0.0022], ["C", "4a", 0, 0.4906, 0.2332], ["C", "8b", 0.0852, 0.3202, 0.1176], ["C", "8b", 0.0874, 0.4351, 0.196], ["C", "8b", 0.1724, 0.263, 0.0785], ["C", "8b", 0.1789, 0.4867, 0.2321], ["C", "8b", 0.2371, 0.0699, 0.6915], ["C", "8b", 0.2392, 0.1837, 0.6115], ["N", "4a", 0, 0.2661, 0.0797], ["N", "8b", 0.1537, 0.2384, 0.5751], ["H", "4a", 0, 0.4219, 0.7903], ["H", "8b", 0.0964, 0.1861, 0.5489], ["H", "8b", 0.157, 0.3093, 0.4917], ["H", "8b", 0.1699, 0.1766, 0.0172], ["H", "8b", 0.1676, 0.0297, 0.7197], ["H", "8b", 0.1805, 0.4268, 0.7925], ["Cl", "4a", 0, 0.054, 0.3749]], "relaxed_in": "r²SCAN+rVV10", "starting_structure": "a measured one from the Crystallography Open Database"}, "ground_state": {"method": "r²SCAN+rVV10", "program": "dft", "energy_above_hull_meV_per_atom": 166, "magnetic_order": "none"}, "notes_on_the_results": {"notes": ["By Löwdin's projections, Cu's d orbitals hold 9.76 electrons, and dxy + dx²−y² − (dxz + dyz)/2 − dz² is +0.19, with z along the axis of Vzz. These counts move charge from anions to cations, so they compare only between sites with like neighbours, and to about 0.03 electron. A positive imbalance makes Vzz more positive, but uneven p orbitals, which aren't counted, often outweigh it.", "Where the asymmetry is near 1, Vzz's sign and axis say little.", "The remaining notes are on the crystal's structure and ground state.", "Its volume ends 5% smaller than in the measured structure from which it began. The calculation leaves out thermal and zero-point expansion."]}, "run_times": {"this_property": ["r²SCAN+rVV10 single point with electric field gradients (58 atoms, 64 k-points): 29 s on 16 vCPUs (AMD EPYC).", "r²SCAN+rVV10 single point (58 atoms, 64 k-points): 57 s on 16 vCPUs (AMD EPYC).", "Together these used 23 vCPU-minutes."]}}